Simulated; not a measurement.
{"formula": "Zn2TiO4", "space_group": "P4_322", "property": "Seebeck coefficient against doping and temperature", "of": {"carriers": "holes"}, "method": {"name": "Boltzmann equation at a constant relaxation time, on r²SCAN's bands with spin–orbit coupling", "program": "The DFT code and BoltzTraP2 26.3.1", "known_error": "In our only tests with gaps over 1 eV in r²SCAN, on three oxides and TiCoSb, whose gaps reach 2.2 eV, it fell short of all 14 measured coefficients, typically by a third. Our checks add no k-points between the lines that a note describes, so a value can occasionally be off by several times what they show, above all where many bands cross near an edge, as in a supercell."}, "notes": ["Each mass is that of one parabolic band with as many holes and the same conductivity or Seebeck coefficient.", "While one sign of carrier conducts, the coefficient depends on how the relaxation time changes with energy, and not on its length. The second set of values has scattering in proportion to the density of states, which in doped crystals missed measurements by more, nearly always falling short, and sometimes had the wrong sign.", "Doping only moves the Fermi level in the static crystal's bands, which is crude at 10²¹ per cm³. Phonon drag and polarons are left out, and whether the crystal can be so doped or so heated isn't calculated.", "The remaining notes are on the crystal's structure and ground state.", "The gap in r²SCAN is typically 20 to 30% too narrow, by our tests."], "caution": "Some of these results are doubtful; see the notes after them.", "structure": {"cell": {"a": 5.999, "c": 8.38}, "sites": [["Zn", "4a", 0, 0.2432, 0], ["Zn", "4c", 0.2534, 0.2534, 0.625], ["Ti", "4b", 0.5, 0.2376, 0], ["O", "8d", 0.0244, 0.2646, 0.2503], ["O", "8d", 0.265, 0.4844, 0.0168]], "relaxed_in": "r²SCAN", "starting_structure": "a measured one from the Crystallography Open Database"}, "values": {"net_doping_per_cm3": [1e+18, 1e+19, 1e+20, 1e+21], "seebeck_coefficient_microvolt_per_K": {"300 K": [728, 530, 332, 141], "600 K": [793, 595, 397, 200], "900 K": [829, 630, 432, 234]}, "seebeck_coefficient_with_scattering_by_density_of_states_microvolt_per_K": {"300 K": [692, 494, 297, 108], "600 K": [752, 553, 355, 156], "900 K": [789, 591, 392, 194]}, "seebeck_coefficient_by_axis_microvolt_per_K": {"a": {"300 K": [728, 530, 332, 140], "600 K": [791, 592, 394, 197], "900 K": [825, 626, 428, 230]}, "c": {"300 K": [null, null, null, null], "600 K": [null, null, null, null], "900 K": [null, null, null, null]}}, "conductivity_over_relaxation_time_1e18_per_ohm_m_s": {"300 K": [0.013, 0.13, 1.3, 13], "600 K": [0.01, 0.1, 1.0, 9.6], "900 K": [0.0075, 0.075, 0.74, 7.0]}, "conductivity_over_relaxation_time_by_axis_1e18_per_ohm_m_s": {"a": {"300 K": [0.019, 0.19, 1.9, 19], "600 K": [0.015, 0.15, 1.5, 14], "900 K": [0.011, 0.11, 1.1, 10]}, "c": {"300 K": [null, null, null, null], "600 K": [null, null, null, null], "900 K": [null, null, null, null]}}, "fermi_level_below_the_valence_band_top_eV": {"300 K": [-0.15, -0.09, -0.03, 0.05], "600 K": [-0.36, -0.25, -0.13, 0.01], "900 K": [-0.6, -0.42, -0.24, -0.06]}, "conductivity_mass_in_electron_masses": {"300 K": [2.2, 2.2, 2.2, 2.2], "600 K": [2.7, 2.7, 2.8, 3.0], "900 K": [3.8, 3.8, 3.8, 4.0]}, "seebeck_mass_in_electron_masses": {"300 K": [6.2, 6.2, 6.1, 5.6], "600 K": [5.1, 5.1, 5.1, 4.8], "900 K": [4.5, 4.5, 4.5, 4.3]}, "highest_power_factor_over_relaxation_time_1e10_W_per_m_K2_s": {"300 K": 26, "600 K": 38, "900 K": 38}, "doping_at_that_power_factor_per_cm3": {"300 K": 8e+20, "600 K": 1e+21, "900 K": 1e+21}, "seebeck_coefficient_at_that_power_factor_microvolt_per_K": {"300 K": 162, "600 K": 200, "900 K": 234}, "gap_of_these_bands_eV": 2.78}, "ground_state": {"method": "r²SCAN", "program": "dft", "energy_above_hull_meV_per_atom": 13, "magnetic_order": "none"}, "notes_on_the_results": {"notes": ["The bands have a gap of 2.78 eV, against a gap of 2.79 eV without spin–orbit coupling.", "Within 0.3 eV of their top, the valence bands have maxima at Γ (one valley, shared by 4 bands), at X (2 valleys, 0.14 eV lower), at A (one valley, 0.18 eV lower), at R (2 valleys, 0.19 eV lower) and further off at other points. Valleys with a barrier of under 15 meV between them count as one. Where two bands cross, the interpolation can make the crossing look like a valley.", "The sums count the calculated bands' states within 1.2 eV of the band edges, with BoltzTraP2's limit on the Fermi function's argument (fd._FD_XMAX) set to 60. For the second set, our script finds the mean squared velocity at each energy in bins of 0.005 meV, on up to eight randomly shifted k-meshes.", "BoltzTraP2 interpolated the bands from 146 k-points that symmetry leaves distinct, and misses further points near the edges by about 2 meV. The crystal's lattice planes lie up to 8.4 Å apart, so each k-point near a band edge was put on a line of 12 across the zone, at right angles to those planes. As a check, the sums were repeated with lines of half as many, and with a Fourier series that is smoother from one line to the next, each time with other random shifts. That changes the given tables of Seebeck coefficients and conductivities by 3% or less, with a coefficient's size taken as at least 86 μV/K and at most 500. Any that it changes by over 5%, or doesn't give, is null, as is an axis's coefficient wherever its conductivity is. So is any mass or power factor that rests on one, or itself changes by over 10%, or whose best doping isn't settled.", "The values without an axis are for grains of all orientations side by side. It can conduct under 5% as well along c as it does at best, so the coefficient there is of little use.", "The highest power factor is sought among the dopings of 10¹⁷ to 10²¹ per cm³ that give the coefficient the carriers' own sign, and leave the Fermi level within 0.5 eV of the gap. At 600 and 900 K it is still rising at one of those limits."]}, "run_times": {"this_property": ["r²SCAN+SOC single point with band energies, 4 runs (28 atoms, 36 k-points): from 24 s (bands at 3 k-points) to 3.7 min (bands at 97 k-points) on 16 vCPUs, summing to 5.8 min.", "BoltzTraP2, band interpolation and Boltzmann transport, 3 runs (28 atoms, 50 bands): from 55 s (85 irreducible k-points) to 70 s (146 irreducible k-points) on 4 vCPUs (AMD EPYC), summing to 3.1 min.", "BoltzTraP2, band interpolation and search for valleys (28 atoms, 50 bands, 55 irreducible k-points): 3 s on 4 vCPUs (AMD EPYC).", "Together these used 1.8 vCPU-hours."]}}